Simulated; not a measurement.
{"film": "amorphous In–Ga–Zn oxide (In:Ga:Zn = 2:1:2)", "defect": "one added H", "method": "Plane-wave PAW DFT in VASP 6.6.1, with the potentials In_d, Ga_d_GW, Zn, O and H, at 450 eV, in a periodic amorphous cell of about 72 metal atoms, made self-consistent at the one k-point (¼, ¼, ¼). Each run begins with a rough one in PBEsol, which in a charged cell gives a BRMIX warning, as it starts from neutral atoms. Every run is a single point at a structure that r²SCAN relaxed in our DFT code, in a cell that a learned potential had quenched. A defect's structure is a minimum from a search about one site. It needn't be the lowest there, nor its charge the stable one. The cell has one defect for about 100 O, and a uniform background cancels any charge. Its O are matched to the perfect film's by the least movement, which also names any vacant site, and a distance from the defect is from the nearest of that site and its H. r²SCAN and LAK are meta-GGAs, and HSE06 is a screened hybrid. A quadrupole coupling, as NMR sees it, is C_Q = eQV_zz/h, where V_zz is the largest principal value in size of the electric field gradient at the nucleus, with the atoms at rest and no spin. η is that tensor's asymmetry, from 0 to 1, and near 1 the sign of C_Q means little. Q is 2.85783 for ²H, −25.58 for ¹⁷O, 772 for ¹¹⁵In, 107 for ⁷¹Ga and 122 for ⁶⁷Zn, in mb (Pyykkö, Mol. Phys. 116, 1328, 2018), the last good to 8%. The cores are frozen, so their polarisation is left out. The atoms described are any H, any hydroxyl's O, the nearest metal to any H on metal and, where electrons are trapped, the nearby metal or pair of metals whose spheres gain most s electrons in r²SCAN. Beside an H, those must also match the metals that hold the electrons in our DFT code. If that leaves no O or no metal, the most changed one is added, which is that within 4 Å whose 1s level the defect moves most, up or down. In, Ga and Zn count as bonded to O within 2.65, 2.35 and 2.5 Å, and to H within 2.45, 2.2 and 2.25, and H to O within 1.3.", "film's_making": "The film is modelled by 7 cubic, periodic and stoichiometric cells of 161 atoms, with no surface and no hydrogen of their own. A learned potential cooled each from a melt, at 10 K/ps from 1,900 to 700 K, at no pressure. 1 more of this film's cells was dropped for beginning to crystallise. r²SCAN relaxed the cells to zero pressure, though a cube keeps a shear stress of about 1 GPa, and aged them: it put a vacancy (neutral, and +2) or a proton at each O, or a hydride beside each metal atom, relaxed, undid that and relaxed again, and kept any form that was over 0.04 eV lower with no O–O or metal–metal bond. A wider search can still find lower ones. A sputtered or ALD film isn't made so, and its structure may differ.", "known_errors": "Against PySCF's r²SCAN with all electrons in 11 small molecules, the gradients at In, Ga and Zn were on average 10 to 12% too small with the usual potentials, and 2 to 4% with semicore ones, which free the next s and p shells. With either they were about 4% too small at O, and 3% too large at H. In four cells of amorphous InGaZnO₄, semicore potentials raised In's by 10%, Ga's by 9% and Zn's by 4%. No value here is corrected for that. In five defects' cells with the usual potentials, a cutoff of 600 eV or four k-points moved an element's in r²SCAN by under 1% on average. No larger cell was tried, and no second code has repeated a film.", "lab_check": "Against seven measured couplings of Zn, Ga and O in crystalline oxides and hydroxides, r²SCAN's median miss was 20%, which misses our bar of 15%, LAK's 20% and HSE06's 18%. r²SCAN's were 20 to 26% too small at three Ga, 43% at the one Zn, and up to 17% too large at three O. With semicore potentials, which we tried afterwards, its median miss was 18%. We found none at In or H, or in a film.", "series": "Quadrupole couplings: added H atoms in amorphous In–Ga–Zn oxide (In:Ga:Zn = 2:1:2)", "cell": {"name": "cell 7, site 71", "atoms_with_no_defect": "In28 Ga14 Zn28 O91", "side_Å": 12.69, "film's_density_g/cm³": 6.03}, "charge": "−1", "hydrogen_is": "H on metal", "atoms_within_4_Å_of_the_defect_or_described_below,_by_their_numbers_in_this_cell,_xyz_in_Å": "H 161: 0.00 0.00 0.00; In 26: 0.92 -0.16 1.58; In 19: -1.97 -0.30 0.42; Zn 52: -0.19 -0.44 -2.37; O 103: 0.44 1.30 -2.06; O 110: -1.05 0.64 2.19; O 144: 1.17 -1.77 -1.65; Zn 51: 2.12 1.23 -1.22; O 87: -1.32 -2.38 0.43; O 92: -2.05 -0.61 -1.75; O 133: 2.72 0.39 0.45; O 71: 1.22 -2.19 1.77; O 148: -2.65 1.69 -0.34; In 18: -1.03 2.61 -1.55; O 141: -0.23 3.22 0.29; Zn 50: -0.18 -3.05 -1.13; Ga 37: -0.37 -3.21 1.91; O 104: 2.08 0.54 3.21; Zn 49: 3.71 -0.97 -0.56; In 12: -1.17 3.12 2.14; O 130: 2.11 2.79 1.89", "about_this_form": ["This form came from a search for H on metal, which usually isn't the lowest at this charge: in r²SCAN a hydroxyl beside a metal–metal bond is often lower."], "nuclei": [{"nucleus": "²H of atom 161", "is": "an H on metal", "neighbours_(and_how_many_O_each_metal_has)": "In at 1.83 Å (4 O), In at 2.03 Å (5 O); nearest O at 2.48 and 2.51 Å", "C_Q_MHz": {"r²SCAN": 0.041, "LAK": 0.043, "HSE06": 0.042}, "η": {"r²SCAN": 0.72, "LAK": 0.74, "HSE06": 0.71}}, {"nucleus": "¹⁷O of atom 103", "is": "the most changed O within 4 Å", "neighbours_(and_how_many_O_each_metal_has)": "Zn at 1.88 Å (4 O), Zn at 1.88 Å (4 O), In at 2.03 Å (5 O)", "from_the_defect_Å": 2.48, "in_the_perfect_film": "Zn at 1.93 Å (4 O), Zn at 1.95 Å (4 O), In at 2.10 Å (5 O)", "moved_from_there_Å": 1.17, "in_the_perfect_film_in_r²SCAN": {"C_Q_MHz": -1.53, "η": 0.52}, "C_Q_MHz": {"r²SCAN": 4.48, "LAK": 4.19, "HSE06": 4.62}, "η": {"r²SCAN": 0.65, "LAK": 0.68, "HSE06": 0.66}}, {"nucleus": "¹¹⁵In of atom 26", "is": "the nearest metal to an H on metal", "neighbours": "O at 2.07, 2.13, 2.20 and 2.21 Å; H at 1.83 Å; nearest metal Ga at 2.94 Å", "from_the_defect_Å": 1.83, "in_the_perfect_film": "O at 2.04, 2.05, 2.10 and 2.15 Å; nearest metal Ga at 2.92 Å", "moved_from_there_Å": 0.13, "in_the_perfect_film_in_r²SCAN": {"C_Q_MHz": 260, "η": 0.76}, "C_Q_MHz": {"r²SCAN": -210, "LAK": -212, "HSE06": -221}, "η": {"r²SCAN": 0.56, "LAK": 0.56, "HSE06": 0.56}}], "other_atoms_within_4_Å": {"columns": "the atom (and its neighbours), its distance from the defect in Å, C_Q in MHz in the perfect film in r²SCAN, the same here in r²SCAN, LAK and HSE06, and η here in r²SCAN", "rows": ["In 19 (5 O and 1 H, was 5 O) 2.03 160 -83 -83 -89 0.51", "Zn 52 (4 O) 2.42 28.0 -16.4 -16.4 -16.8 0.73", "O 110 (In3Zn, was In2Zn) 2.51 3.44 1.72 1.63 1.75 0.67", "O 144 (InZn2) 2.69 -2.95 -3.30 -3.11 -3.50 0.67", "Zn 51 (4 O) 2.74 12.5 -21.9 -22.2 -22.7 0.74", "O 87 (In2GaZn, was InGaZn) 2.75 3.11 1.93 1.87 1.91 0.41", "O 92 (InZn3) 2.76 -1.72 1.64 -1.55 -1.70 0.97", "O 133 (InGaZn2) 2.79 2.38 -1.93 -1.81 -2.04 0.51", "O 71 (In2Ga) 3.07 4.13 4.17 3.86 4.41 0.17", "O 148 (In3Zn) 3.16 1.76 1.59 1.49 1.75 0.73", "In 18 (5 O) 3.20 139 -115 -114 -123 0.14", "O 141 (In2Ga) 3.24 5.06 5.33 4.94 5.58 0.10", "Zn 50 (4 O) 3.26 -7.0 -9.9 -10.1 -10.3 0.89", "Ga 37 (5 O) 3.75 16.7 16.8 16.8 17.1 0.75", "O 104 (In3Ga) 3.87 2.19 2.56 2.39 2.70 0.28", "Zn 49 (4 O) 3.87 -20.5 -21.0 -21.2 -21.8 0.52", "In 12 (5 O, was 4 O) 3.96 172 -184 -183 -195 0.88", "O 130 (InGa2) 3.97 4.86 5.02 4.70 5.23 0.66"]}, "run_times": ["r²SCAN ground state, with core levels and field gradients, in VASP, 2 runs (161 to 162 atoms): 627 to 686 s each on 16 vCPUs (AMD EPYC).", "LAK ground state, with core levels and field gradients, in VASP (162 atoms): 734 s on 16 vCPUs (AMD EPYC).", "HSE06 ground state, with core levels and field gradients, in VASP (162 atoms): 2,816 s on 16 vCPUs (AMD EPYC)."]}